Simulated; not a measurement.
{"step": "MoNF4* + H* → MoNF3* + HF*", "face": "β-Mo₂N(001)", "about": "Part of a network of reactions for the thermal atomic layer deposition of Mo2N on itself. The slab was cut from the crystal at rev-vdW-DF2's lattice (a = 4.244, c = 7.987 Å), and is 10.3 Å thick, with its lowest 67% of atoms held and Mo and N outermost. In rev-vdW-DF2 it had the lowest surface energy of 12 endings with the film's own formula, of 8 low-index faces that aren't polar, each in its smallest cell. In rev-vdW-DF2's tests of this slab with Cl, CO and an adatom, a finer k-mesh than the energies' moved an energy of adsorption by up to 0.03 eV (1.3%), a wider cell (where the site was the same) by 0.01 eV (0.4%), and more held layers by 0.01 eV (0.6%), where the percentages are of those energies' mean size. In rev-vdW-DF2 3.5% of the bulk crystal's phonon modes are imaginary, down to 125i cm⁻¹, so it may distort, though this slab didn't. By that functional's static energies this ending would take up more N wherever the film is stable, so a lone fragment here binds to a face that would probably be partly covered. Vibrations are taken on a rigid slab, so by the reduced mass the stretch of a bond to one of its N, other than H's, can be a quarter or more too low. The film is taken to be this form of the crystal, though it may grow in another, or be amorphous.", "method": "Plane-wave PAW DFT in our DFT code. rev-vdW-DF2 made the structures and vibrations, from starts that learned potentials proposed, and r²SCAN+rVV10, optB88-vdW and RPBE are single points on those structures. optB88-vdW is close kin to rev-vdW-DF2, so their agreement shows little, and RPBE has no dispersion, so it binds large fragments too weakly. A star marks what is adsorbed. Each fragment is alone in its cell on a clean face, where a film that grows is crowded and rough. Energies are electronic, with no zero-point energy unless they say so. The slab is Mo72N36, with its lowest 72 atoms held, in a cell of 1.08 nm² by 27.5 Å, with a dipole correction. Its k-mesh is 2×2 shifted for structures and 3×3 shifted for energies, which are extrapolated from a Gaussian smearing of 0.2 eV. Each energy had a search for lower electronic states. rev-vdW-DF2's also tested for a magnet, and the other methods have spin only where it found one. Wavenumbers are with the slab held still, so by the reduced mass the stretch of a bond to one of its atoms is too low, by up to about half where that atom is much the lighter. Reactants and products are each at their lowest found, and apart, from runs that aren't among those timed here. Atoms count as bonded within 1.22 times the sum of their covalent radii plus 0.1 Å, and hollows of different stacking aren't told apart.", "search": "The learned potential PET-MAD began 18 scans and 40 guesses with the bonds half made, and refined the lowest, which it also tried at 24 other places. Another learned potential climbed from 32 copies of the lowest tops. DFT tried 2 of the lowest paths, and a lower one may exist. Moves between sites and conformers are taken to be faster than the step. One calculator jumped between all these structures, which is the likely cause of any warning on its trajectory's energy.", "known_errors": ["Against 15 barriers of small molecules on Ru, Rh, Ir and NiAl, derived from measurements (three are those of functionals that match molecular beams, one of them RPBE), the mean absolute error was 0.41 eV (46% of the mean size) in rev-vdW-DF2, 0.50 (55%) in r²SCAN+rVV10, 0.35 (39%) in optB88-vdW and 0.16 (18%) in RPBE. On average rev-vdW-DF2 put the 7 from the gas 0.56 eV (77%) too low, the 5 splittings on the surface 0.29 eV (31%) too low and the 3 recombinations 0.28 eV (22%) too high. In rev-vdW-DF2, 29 differences between them of over 0.2 eV (0.87 on average) were 58% off, and 86% had the right sign. So rev-vdW-DF2 missed our pass mark (0.2 eV and 25%, with differences under 50% off and 85% right in sign). RPBE met it. Trends between faces are barely tested. No measured case had a halogen, a precursor or a large ligand, or was on Mo or a silicide.", "In all 26 whole reactions that were checked against tabulated enthalpies (of metal halides, carbonyls and RuO₄), all four methods put the way from the gaseous precursor to the film too far uphill, by a mean 1.6 to 1.9 eV a molecule (47% to 57% of the mean size). Their spread doesn't show this error, and how it's shared among the steps is unknown.", "A random 162 steps were searched again on PET-MAD alone, about three times as hard and from another seed. In rev-vdW-DF2 its top was over 0.1 eV lower (about 14% of a typical barrier) in 24, and that much higher in 11. Only 10 of the lower ones were converged saddles that lead to the products, and those were at most 0.5 eV lower.", "As a test of the program alone, VASP made r²SCAN+rVV10 single points on the same structures for 1099 steps of smaller fragments without spin. Its barriers differed from our DFT code's by a mean 0.004 eV (0.6% of their mean size), and by at most 0.03."], "outcome": "The top is a saddle that was converged on DFT's forces, with a negative curvature along its mode. DFT relaxations from its two sides gave the structures before and after it. Those could stop at 0.05 eV/Å, so either may be a shelf and no true minimum.", "top_above_the_reactants_eV": {"rev-vdW-DF2": 1.58, "r²SCAN+rVV10": 1.72, "optB88-vdW": 1.6, "RPBE": 1.48, "range": "0.24 eV, 15% of their mean size (0.14 eV without RPBE)"}, "reaction_energy_eV": {"rev-vdW-DF2": 0.86, "r²SCAN+rVV10": 0.91, "optB88-vdW": 0.86, "RPBE": 0.86, "range": "0.05 eV, 6% of their mean size (0.05 eV without RPBE)", "signs": "agree"}, "rates": {"about": "By transition-state theory, at kT/h over the highest in free energy of the top and the two sides, with no tunnelling, diffusion or count of equivalent paths. Where two fragments meet, a constant is per site, and is to be multiplied by both coverages. The adsorbate's atoms vibrate harmonically on a rigid slab, with imaginary modes and those under 50 cm⁻¹ raised to that, which understates the entropy of what is loosely bound.", "°C": [200, 300, 400], "forward": {"rev-vdW-DF2_zero_point_change_to_the_top_eV": -0.07, "rev-vdW-DF2_prefactor_over_the_top_at_300_°C_per_s": "3.1e+13", "log10_rate_constant_per_s": {"rev-vdW-DF2": [-2.7, 0.2, 2.2], "r²SCAN+rVV10": [-4.2, -1.0, 1.2], "optB88-vdW": [-3.0, 0.0, 2.1], "RPBE": [-1.7, 1.0, 2.9], "range": [2.5, 2.0, 1.7], "range_without_RPBE": [1.5, 1.2, 1.0]}}, "backward": {"rev-vdW-DF2_zero_point_change_to_the_top_eV": -0.15, "rev-vdW-DF2_prefactor_over_the_top_at_300_°C_per_s": "1.1e+13", "log10_rate_constant_per_s": {"rev-vdW-DF2": [6.8, 7.9, 8.7], "r²SCAN+rVV10": [6.0, 7.2, 8.2], "optB88-vdW": [6.6, 7.8, 8.6], "RPBE": [7.8, 8.8, 9.5], "range": [1.8, 1.6, 1.3], "range_without_RPBE": [0.8, 0.7, 0.5]}}}, "in_rev-vdW-DF2": {"apart": {"MoNF4*": "Mo to 4 Mo; F to 1 Mo (×3); N to 1 Mo", "H*": "H to 4 Mo", "MoNF3*": "Mo to 4 Mo; F to 1 Mo (×3); N to 1 Mo", "HF*": "F to 1 Mo"}, "along_the_path": {"before": {"eV_against_the_top_on_the_structures_mesh": -1.51, "parting_Mo1–F2_Å": 2.3, "forming_F2–H7_Å": 2.77, "bonded": "Mo to 4 Mo; F to 1 Mo (×3); N to 1 Mo; H to 5 Mo"}, "top": {"eV_against_the_top_on_the_structures_mesh": 0.0, "parting_Mo1–F2_Å": 3.4, "forming_F2–H7_Å": 1.21, "bonded": "Mo to 4 Mo; F to 1 Mo (×3); N to 1 Mo"}, "after": {"eV_against_the_top_on_the_structures_mesh": -0.12, "parting_Mo1–F2_Å": 3.24, "forming_F2–H7_Å": 0.99, "bonded": "Mo to 4 Mo; F to 1 Mo (×3); N to 1 Mo"}}, "at_the_top": {"bonds_to_the_slab_Å": {"Mo1–Mo(s)": [2.84, 2.85, 2.86, 3.09], "F2–Mo(s)": [2.23], "F3–Mo(s)": [2.07], "F4–Mo(s)": [2.07], "N6–Mo(s)": [2.04]}, "own_bonds_Å": {"Mo1–F3": 2.07, "Mo1–F4": 2.07, "Mo1–F5": 1.9, "Mo1–N6": 1.73, "F2–H7": 1.21}, "bader_charge_e": -1.65, "bader_charges_e": {"Mo1": 1.74, "F2": -0.69, "F3": -0.67, "F4": -0.67, "F5": -0.61, "N6": -0.94, "H7": 0.21}, "work_function_eV": {"clean": 4.15, "with_it": 5.46}, "d_band_centre_of_the_bonded_atoms_when_clean_eV": -0.3, "largest_move_of_a_slab_atom_Å": 0.13, "wavenumbers_cm-1": "998i 80 91 103 125 138 163 186 199 217 326 352 359 361 450 454 462 467 621 692 876", "structure_Å": "Mo1 0.00 0.00 1.80; F2 -2.34 -2.45 1.65; F3 1.32 -1.60 1.88; F4 -1.59 1.32 1.88; F5 -0.64 -0.64 3.46; N6 1.22 1.22 1.73; H7 -3.18 -2.94 0.93; Mo(s) 1.38 1.38 -0.30; Mo(s) -1.62 -1.61 -0.29; Mo(s) 1.30 -1.56 -0.20; Mo(s) -1.56 1.29 -0.19"}}, "run_times": ["a search for a fragment's poses with the learned potential PET-MAD (114 atoms): 952 s on 16 vCPUs (AMD EPYC).", "a search for a step's saddles with the learned potential PET-MAD (115 atoms): 2,133 s on 16 vCPUs (Intel Xeon).", "rev-vdW-DF2 search for a saddle and its ends in our DFT code, with the learned potential PET-MAD choosing the steps (115 atoms): 2,030 s on 16 vCPUs (Intel Xeon).", "rev-vdW-DF2 relaxation of a slab in our DFT code (108 atoms): 56 s on 16 vCPUs (AMD EPYC).", "rev-vdW-DF2 single point on a slab in our DFT code, with a search for lower electronic states, 3 runs (108 to 115 atoms): 31 to 1,487 s each on 16 vCPUs (AMD EPYC, Intel Xeon).", "r²SCAN+rVV10 single point on a slab in our DFT code, with a search for lower electronic states, 2 runs (108 to 115 atoms): 227 to 377 s each on 16 vCPUs (AMD EPYC, Intel Xeon).", "optB88-vdW single point on a slab in our DFT code, with a search for lower electronic states, 2 runs (108 to 115 atoms): 95 to 148 s each on 16 vCPUs (AMD EPYC, Intel Xeon).", "RPBE single point on a slab in our DFT code, with a search for lower electronic states, 2 runs (108 to 115 atoms): 122 to 126 s each on 16 vCPUs (AMD EPYC, Intel Xeon).", "searches for saddles and their ends with a learned potential, and not DFT (115 atoms): 17 s on one shared H100.", "rev-vdW-DF2 force constants of an adsorbate by finite differences in our DFT code, 2 runs (115 atoms): 461 to 816 s each on 16 vCPUs (Intel Xeon)."]}